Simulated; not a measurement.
{"film": "amorphous In–Ga–Zn oxide (In:Ga:Zn = 1:1:2)", "defect": "an oxygen vacancy", "method": "Plane-wave PAW DFT in VASP 6.6.1, with the potentials In_d, Ga_d_GW, Zn, O and H, at 450 eV, in a periodic amorphous cell of about 72 metal atoms, made self-consistent at the one k-point (¼, ¼, ¼). Each run begins with a rough one in PBEsol, which in a charged cell gives a BRMIX warning, as it starts from neutral atoms. Every run is a single point at a structure that r²SCAN relaxed in our DFT code, in a cell that a learned potential had quenched. A defect's structure is a minimum from a search about one site. It needn't be the lowest there, nor its charge the stable one. The cell has one defect for about 100 O, and a uniform background cancels any charge. Its O are matched to the perfect film's by the least movement, which also names any vacant site, and a distance from the defect is from the nearest of that site and its H. r²SCAN and LAK are meta-GGAs, and HSE06 is a screened hybrid. A shift is a core electron's binding energy, as XPS sees it, less its element's mean in the perfect cell. An initial-state shift has no hole, and is that of the depth of r²SCAN's 1s level, for the metals too. A shift with the hole comes from the cost in total energy of taking an electron from one atom's O 1s, In 3d, Ga 2p or Zn 2p shell and out of the cell, while the valence electrons relax, without spin, and the atoms and the other core electrons are held. That cost less the 1s level's depth is set against its mean over eight O, or two atoms of that metal, drawn at random from the perfect cell, and the difference is added to the initial-state shift. A defect's cell is aligned with the perfect one on the levels of the half of the atoms that lie furthest from the defect. The atoms described are any hydroxyl's O, the nearest metal to any H on metal and, where electrons are trapped, the nearby metal or pair of metals whose spheres gain most s electrons in r²SCAN. Beside an H, those must also match the metals that hold the electrons in our DFT code. If that leaves no O or no metal, the most changed one is added, which is that within 4 Å whose 1s level the defect moves most, up or down. In, Ga and Zn count as bonded to O within 2.65, 2.35 and 2.5 Å, and to H within 2.45, 2.2 and 2.25, and H to O within 1.3.", "film's_making": "The film is modelled by 8 cubic, periodic and stoichiometric cells of 162 atoms, with no surface and no hydrogen of their own. A learned potential cooled each from a melt, at 30 K/ps from 1,900 to 700 K, at no pressure. Most compositions were cooled more slowly, but those like this one then tend to crystallise. r²SCAN relaxed the cells to zero pressure, though a cube keeps a shear stress of about 1 GPa, and aged them: it put a vacancy (neutral, and +2) or a proton at each O, or a hydride beside each metal atom, relaxed, undid that and relaxed again, and kept any form that was over 0.04 eV lower with no O–O or metal–metal bond. A wider search can still find lower ones. A sputtered or ALD film isn't made so, and its structure may differ.", "known_errors": "An initial-state shift can have the wrong sign beside a defect: in our first 450 or so defects, r²SCAN's hole added 0.4 to 1.0 eV at a hydroxyl, and took 0.3 to 1.0 eV from a metal with trapped electrons, 0.2 ± 0.1 from a hydride's metal and 0.1 ± 0.2 from an O beside a vacancy. Beside a charged defect that was alone, with no free carriers, the shifts would be roughly 0.2 eV higher for each positive charge and lower for each negative one, which can be 100% of them, and that isn't added. The few drawn atoms leave the zero of the shifts with a hole unsure by about 0.04 eV, or 8% of a shift of 0.5 eV. In five defects' cells, a cutoff of 600 eV or four k-points moved r²SCAN's shifts by at most 0.01 eV, or 2% of their mean size. Between gases, such shifts were within about 5% of those of PySCF with all electrons, though each metal had only two or three gases. No larger cell was tried, and no second code has repeated a film.", "lab_check": "Against hydroxyls' measured O 1s shifts in eight crystalline hydroxides and oxyhydroxides, r²SCAN's were 14% (0.16 eV) off on average, mostly too small, which passes our bar of 25%. LAK's and HSE06's were 12% off. In amorphous InGaZnO₄, ZnGa₂O₄ and ZnAl₂O₄, seven separations of O 1s from a metal's line, less the same in that metal's own oxide, were 92% (0.23 eV) off in r²SCAN, which misses that bar, though the sources themselves scatter by 0.1 to 0.3 eV. The shifts of metal–metal bonds in GaSe and InSe had the right sign and were 33% too small, but are too few for a test. No shift at a vacancy or a hydride was checked.", "series": "XPS shifts: oxygen vacancies in amorphous In–Ga–Zn oxide (In:Ga:Zn = 1:1:2)", "cell": {"name": "cell 4, site 83", "atoms_with_no_defect": "In18 Ga18 Zn36 O90", "side_Å": 12.73, "film's_density_g/cm³": 5.67}, "charge": "0", "metals_about_the_vacant_site_in_the_perfect_film": "InGa2", "atoms_within_4_Å_of_the_defect_or_described_below,_by_their_numbers_in_this_cell,_xyz_in_Å": "the vacant site: 0.00 0.00 0.00; Ga 25: -1.03 0.92 0.70; Ga 30: 0.87 0.81 -1.00; In 10: 1.74 -1.30 0.80; O 156: 2.15 -0.53 -1.09; O 119: -2.02 -0.53 1.48; O 152: 0.32 0.86 -2.75; O 150: -0.50 2.13 2.04; O 92: 1.87 2.35 -0.64; O 133: 0.79 -2.88 -0.72; Zn 47: -0.93 -2.56 -1.48; O 115: -2.83 -0.06 -1.28; O 78: 0.55 -2.12 2.24; O 83: -2.44 2.12 0.22; O 87: 2.69 0.53 1.74; Ga 22: -3.17 -1.18 0.11; Ga 21: -1.20 -1.67 2.71; O 95: -2.25 -2.77 -0.11; Zn 64: 2.77 2.38 1.25; Zn 49: -0.57 2.49 -3.01", "about_this_form": ["The perfect film here is a lower form of the cell, to which the search for this defect led, though the drawn atoms are the first form's."], "atoms": [{"line": "O 1s of atom 78", "is": "the most changed O within 4 Å", "neighbours_(and_how_many_O_each_metal_has)": "Ga at 1.86 Å (4 O), Zn at 1.97 Å (4 O), In at 2.04 Å (5 O)", "from_the_defect_Å": 3.13, "in_the_perfect_film": "Ga at 1.86 Å (4 O), Zn at 1.96 Å (4 O), In at 2.08 Å (6 O)", "moved_from_there_Å": 0.08, "initial-state_shift_in_r²SCAN_eV": 0.15, "of_which_the_change_from_the_perfect_film_eV": 0.25, "shift_with_the_hole_eV": {"r²SCAN": 0.08, "LAK": 0.09, "HSE06": 0.09}}, {"line": "Ga 2p of atom 25", "is": "a metal with a share of the trapped electrons", "neighbours": "O at 1.88, 1.92 and 1.92 Å; nearest metal Ga at 2.56 Å", "from_the_defect_Å": 1.55, "in_the_perfect_film": "O at 1.84, 1.84, 1.85 and 1.87 Å; nearest metal Zn at 2.88 Å", "moved_from_there_Å": 0.38, "s_electrons_gained_in_r²SCAN": 0.09, "initial-state_shift_in_r²SCAN_eV": 0.41, "of_which_the_change_from_the_perfect_film_eV": 0.28, "shift_with_the_hole_eV": {"r²SCAN": 0.0, "LAK": 0.0, "HSE06": 0.0}}, {"line": "Ga 2p of atom 30", "is": "a metal with a share of the trapped electrons", "neighbours": "O at 1.83, 1.85 and 1.87 Å; nearest metal Ga at 2.56 Å", "from_the_defect_Å": 1.56, "in_the_perfect_film": "O at 1.80, 1.81, 1.83 and 1.87 Å; nearest metal In at 2.89 Å", "moved_from_there_Å": 0.4, "s_electrons_gained_in_r²SCAN": 0.06, "initial-state_shift_in_r²SCAN_eV": 0.05, "of_which_the_change_from_the_perfect_film_eV": 0.29, "shift_with_the_hole_eV": {"r²SCAN": -0.36, "LAK": -0.39, "HSE06": -0.37}}], "other_atoms_within_4_Å": {"columns": "the atom (and its neighbours), its distance from the defect in Å, its initial-state shift in r²SCAN, and the change in that from the perfect film, in eV", "rows": ["In 10 (5 O, was 6 O) 2.31 0.23 0.45", "O 156 (In2Ga) 2.47 -0.20 0.19", "O 119 (Ga3) 2.56 0.55 -0.05", "O 152 (InGaZn) 2.90 -0.12 -0.10", "O 150 (Ga2Zn) 2.99 0.04 -0.03", "O 92 (InGaZn2) 3.07 0.07 -0.17", "O 133 (InZn3) 3.07 0.18 0.14", "Zn 47 (3 O) 3.10 0.87 0.25", "O 115 (Ga2Zn) 3.11 -0.41 0.05", "O 83 (Ga2Zn2, was Ga2Zn) 3.24 0.20 0.23", "O 87 (InGaZn) 3.25 -0.43 0.09", "Ga 22 (4 O) 3.39 -0.08 -0.02", "Ga 21 (4 O) 3.41 0.07 0.04", "O 95 (Ga2Zn) 3.57 0.02 0.00", "Zn 64 (4 O) 3.86 0.04 0.01", "Zn 49 (4 O) 3.95 0.10 -0.03"]}, "initial-state_shifts_in_r²SCAN_of_the_cell's_89_O": {"mean_change_from_the_perfect_film_of_the_11_within_4_Å_eV": 0.05, "greatest_eV": {"here": 0.65, "at_the_same_sites_in_the_perfect_film": 0.66}, "number_over_+0.8_eV": {"here": 0, "at_the_same_sites_in_the_perfect_film": 0}}, "mean_seconds_for_one_hole_on_16_vCPUs,_with_the_last_two_starting_from_r²SCAN's_orbitals": {"the start in PBEsol": 164, "r²SCAN": 282, "LAK": 282, "HSE06": 2007}, "run_times": ["r²SCAN ground state, with core levels and field gradients, in VASP, 2 runs (161 to 162 atoms): 499 to 654 s each on 16 vCPUs (AMD EPYC, Intel Xeon).", "single points with a core hole in r²SCAN, then LAK, then HSE06, in VASP, 3 runs (161 atoms): 2,383 to 3,094 s each on 16 vCPUs (AMD EPYC, Intel Xeon).", "LAK ground state, with core levels and field gradients, in VASP (161 atoms): 597 s on 16 vCPUs (Intel Xeon).", "HSE06 ground state, with core levels and field gradients, in VASP (161 atoms): 4,236 s on 16 vCPUs (AMD EPYC)."]}